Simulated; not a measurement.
{"formula": "NaCaUCl6", "space_group": "P-31c", "property": "electric field gradients and quadrupole couplings", "method": {"name": "r²SCAN+U (U = 1 eV on uranium)", "program": "dft", "known_error": "In our tests on 74 crystals, none a known magnet or with a U, 83 quadrupole couplings lay typically 10% from the measured ones, but small ones can be far off, and in four salts with nearly degenerate d orbitals Fe's Mössbauer splittings were mostly 1.6 to 3 times too large."}, "notes": ["The gradients are for atoms at rest. Vzz is the tensor's principal value of largest size. A coupling is the size of eQVzz/h, for the isotope's tabulated quadrupole moment Q (Stone, IAEA, INDC(NDS)-0833, 2021).", "Spin–orbit coupling is left out, which can move the gradients at and beside U. In our tests it moved some heavy elements' by next to nothing, and Bi's in Bi₂Se₃ by over half.", "The gradients are those of the magnetic state, whose order, uneven filling of the orbitals or slight distortion can give a site a gradient or an asymmetry that the structure's symmetry forbids. Where it makes a site's atoms differ, the largest is given. An NQR line leaves out the hyperfine field of that order, which would split it.", "The remaining notes are on the crystal's structure and ground state.", "The ground state's moments on uranium are the spins alone, without the orbital moments that spin–orbit coupling brings. The real moments on uranium, and their order, may be quite different, or they may vanish.", "In our tests on UO₂, CeO₂ and CeF₃, the gap in r²SCAN+U was about 1 to 3 eV too narrow (against the measured gaps in Chen and Kaltsoyannis, J. Phys. Chem. C 126, 11426, 2022; Lukens et al., Chemical Science, 2023; and Itoh et al., Journal of Luminescence, 2009).", "With spin–orbit coupling a gap in r²SCAN+U is usually too narrow, so it needn't be nearer the real one than the gap without.", "r²SCAN+U can choose the wrong magnetic order, or give one to a crystal that really has none."], "caution": "The crystal's structure or ground state is in some doubt; see the notes after the results.", "structure": {"cell": {"a": 7.077, "c": 12.137}, "sites": [["Na", "2b", 0, 0, 0], ["Ca", "2c", "1/3", "2/3", 0.25], ["U", "2d", "2/3", "1/3", 0.25], ["Cl", "12i", 0.0043, 0.3468, 0.1271]], "relaxed_in": "r²SCAN+U (U = 1 eV on uranium)", "starting_structure": "a calculated one from the Alexandria database"}, "values": {"sites": {"Na": {"Vzz_1e21_V_per_m2": 0.112, "asymmetry": 0.0, "isotope": "23Na", "quadrupole_coupling_size_MHz": 0.282, "highest_NQR_line_MHz": 0.141}, "Ca": {"Vzz_1e21_V_per_m2": 0.58, "asymmetry": 0.0, "isotope": "43Ca", "quadrupole_coupling_size_MHz": 0.57, "highest_NQR_line_MHz": 0.122}, "U": {"Vzz_1e21_V_per_m2": null}, "Cl": {"Vzz_1e21_V_per_m2": -4.25, "asymmetry": 0.32, "Vzz_axis": "at 82° to its shortest bond (to Ca)", "isotope": "35Cl", "quadrupole_coupling_size_MHz": 8.4, "highest_NQR_line_MHz": 4.27}}}, "ground_state": {"method": "r²SCAN+U", "program": "dft", "energy_above_hull_meV_per_atom": 43, "magnetic_order": "ferromagnetic", "kind_of_order_is_decided_in_this_method": false}, "notes_on_the_results": {"notes": ["In 10²¹ V/m², Vzz comes out as +10.9 (asymmetry 0.00) at U. That isn't given as a value, since the f shell may be partly filled, and this calculation can't be relied on for which of its orbitals are filled.", "By Löwdin's projections, Cl's p orbital along the axis of Vzz holds 1.89 electrons, and the two across it 1.81 each on average. These counts move charge from anions to cations, so they compare only between sites with like neighbours, and to about 0.03 electron. In our tests an imbalance of under 0.2 electron followed the gradient poorly.", "The remaining notes are on the crystal's structure and ground state.", "The magnetic order is undecided, since the lowest states are too close to rank with confidence. The spins lie 7.1 Å or more apart and hardly couple, so they would be paramagnetic at all but the lowest temperatures.", "The gap depends on the order: in r²SCAN+U and on the same k-points, another state, with opposed spins and no net moment, has a gap that is 0.06 eV wider.", "The electrons with a U may settle in several states, and this is the lowest that a search found in this cell."]}, "run_times": {"this_property": ["r²SCAN+U single point with electric field gradients (18 atoms, 75 k-points, spin-polarised): 29 s on 16 vCPUs (Intel Xeon).", "r²SCAN+U single point (18 atoms, 75 k-points, spin-polarised): 39 s on 16 vCPUs (Intel Xeon).", "Together these used 18 vCPU-minutes."]}}